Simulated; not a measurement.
{"material": "amorphous SiO₂/largely crystalline HfO₂ with an oxide layer of Y", "family": "dipole layers between amorphous silica and largely crystalline hafnia", "design": {"dopant": "Y", "codopant": null, "share": 50}, "added_cations_1e14_per_cm2": {"Y": 7.26}, "method": "Learned potentials made this structure. NEP89 quenched the two films, and PET-MAD relaxed them, and then, with every mass set to 25 u, melted the middle of the stack at 5000 K, held it at 3200 K for 4.5 ps, cooled it to 1400 K in 9 ps and then to 100 K, and relaxed it. r²SCAN at 500 eV (PAW, Γ point, dipole correction) then relaxed it for up to 12 steps, towards 0.12 eV/Å. Atoms tagged 0 stayed where the potentials put them, and those tagged 2 moved as one body. The undoped stacks' and crystalline oxides' values were calculated beforehand in the DFT code, with the same PAW files. A threshold shift is the vacuum step of a blank, which is the same stack with a layer of HfO₂, less this stack's.", "check_against_measurements": "This method missed its check: for six elements, differences between mean shifts were 0.32 V off, where 0.25 was allowed and predicting no change gives 0.44. That supports a large change's direction, and not its size. The other quantities are unchecked. Measured with Y alone, in other stacks: −0.14 V for 0.1 nm of its oxide, and −0.22 V for 0.7 nm (Zheng et al., IEEE Transactions on Electron Devices, 2022).", "limits": "There is no silicon channel, gate metal or fixed charge, and the layer was put at the interface by hand. The potentials have no explicit long-range electrostatics. PET-MAD's energies favour large dipoles more than r²SCAN's do, so it probably exaggerates differences between layers. The slab's free faces can set its gap. The melt's height is fixed by an assumed volume for each oxide, which the added thickness mostly repeats.", "note": "This is one small glass. Its step scatters from glass to glass by 0.6 to 1.2 V, depending on the layer, so only the mean of many is a prediction. A state's shares are as the DFT code divides it among the atoms, and another division would give other shares.", "zero_of_the_shifts": "The blank only adds HfO₂ to HfO₂, which should shift nothing, yet its vacuum step lies 0.26 ± 0.05 V from that of the stack with no layer, for an unknown cause. So the zero of these shifts is unsure by about that much, and those from the blank were mostly more negative than the measured ones.", "threshold_shift_of_all_cells_V": {"mean": -0.468, "standard_error": 0.07, "cells": 128, "mean_from_the_stack_with_no_layer": -0.203}, "r2SCAN": {"vacuum_step_hafnia_less_silica_eV": -0.486, "slab_gap_eV": 4.074, "highest_filled_state_shares": {"O": 0.95, "Si": 0.0, "Hf": 0.05, "Y": 0.0}, "lowest_empty_state_shares": {"O": 0.6, "Si": 0.06, "Hf": 0.06, "Y": 0.27}, "threshold_shift_V": -0.883, "largest_force_left_eV_per_angstrom": 0.109, "dopants": {"Y": {"effective_coordination_number": 5.19, "oxygen_bond_angstrom": 2.257, "share_of_its_oxygens_on_Si": 0.57, "share_of_its_oxygens_on_Hf": 0.53}}, "Si_O_Si_bridges": 41, "oxygens_on_one_Si": 14, "O_O_bonds": 0}, "structure_from_the_learned_potentials": {"cell_angstrom": [10.5, 10.5, 29.0], "elements": "O O Si O O O O Si Si O O Si O O O Si O O Si Si Si O O Si O O O Si O O Si Si O O O O O Si Si O O O Si Si O O Si O O Si O O O O O O O O O Si O Si Si O O O O Si Si O O Si Hf O O O Hf Hf O O O Hf O Hf O Hf Hf O O Hf Hf O O O O Hf O O O O Hf Hf O Hf Hf O O O O O O O O O Hf Hf Hf Hf O O O O O Hf O O Hf O O O O Hf O O O Hf Hf O O O Hf O O O O Y O O O Y Y Y O O O Y O Y O O Y O Y O", "tags": "10001011101011000110110111110011001110110101000100010101111001010000100011221212111121222222212221121212211211221112122212211111111212221122122111111111111111111111", "positions_angstrom": [[8.179, 3.108, 11.238], [0.514, 7.755, 7.87], [7.578, 5.099, 5.908], [5.448, 2.96, 7.262], [9.959, 1.254, 11.004], [6.96, 9.418, 5.691], [9.941, 9.197, 10.145], [6.672, 2.654, 11.546], [3.433, 0.077, 9.321], [1.35, 4.02, 5.324], [9.422, 6.311, 14.588], [0.034, 3.964, 6.308], [0.164, 3.983, 11.623], [3.896, 10.028, 13.039], [3.249, 5.728, 5.554], [6.077, 6.374, 8.162], [7.47, 6.648, 5.334], [9.903, 6.464, 9.69], [9.676, 2.696, 11.748], [3.808, 7.034, 6.318], [5.017, 4.987, 10.567], [5.825, 4.064, 11.729], [5.039, 7.69, 5.489], [2.611, 2.871, 13.958], [0.545, 7.535, 11.795], [6.033, 1.817, 10.316], [4.924, 9.987, 9.717], [4.149, 10.011, 14.662], [6.71, 7.757, 7.595], [0.316, 5.029, 7.5], [6.304, 0.363, 9.606], [2.668, 0.286, 12.315], [4.504, 6.445, 7.692], [2.979, 3.756, 7.395], [9.809, 3.863, 16.039], [2.659, 0.203, 10.726], [8.356, 7.493, 11.574], [4.164, 3.02, 8.219], [9.674, 7.693, 10.744], [8.104, 0.802, 14.913], [4.05, 3.232, 5.071], [1.904, 5.95, 9.326], [5.555, 2.891, 5.656], [9.276, 0.166, 9.986], [9.461, 0.794, 8.502], [3.743, 1.508, 8.628], [9.966, 0.881, 6.972], [7.689, 10.402, 10.325], [0.534, 10.145, 6.66], [2.902, 4.169, 5.804], [2.411, 9.718, 8.399], [5.996, 6.0, 9.75], [6.595, 4.036, 5.144], [3.944, 5.665, 11.559], [0.008, 2.388, 6.696], [6.531, 1.822, 12.918], [4.284, 8.559, 15.33], [0.001, 1.176, 16.68], [2.292, 4.419, 13.47], [0.559, 6.25, 8.51], [9.084, 4.483, 5.742], [6.666, 1.397, 14.483], [1.488, 8.949, 7.314], [4.374, 3.913, 9.555], [8.576, 0.774, 6.162], [6.12, 1.372, 5.481], [6.996, 5.216, 7.443], [7.029, 0.372, 6.417], [0.717, 8.497, 13.17], [2.605, 8.134, 6.428], [6.599, 0.377, 8.041], [6.583, 7.89, 5.971], [2.11, 1.546, 16.75], [4.856, 5.155, 16.042], [6.482, 5.498, 23.921], [1.563, 0.25, 22.115], [2.761, 3.908, 19.404], [2.674, 8.997, 22.397], [5.468, 1.717, 19.989], [9.339, 3.748, 21.916], [4.67, 4.183, 18.765], [0.085, 4.746, 17.659], [6.743, 3.184, 17.908], [10.003, 2.798, 20.11], [4.039, 2.0, 23.885], [10.242, 10.243, 18.169], [0.087, 0.246, 23.502], [4.093, 0.25, 21.921], [9.288, 1.999, 23.876], [2.676, 2.0, 22.406], [7.924, 5.497, 22.393], [9.286, 5.502, 23.872], [6.483, 8.993, 23.921], [3.057, 5.754, 20.2], [1.23, 1.998, 23.929], [5.338, 0.244, 23.506], [4.09, 3.747, 21.921], [6.008, 6.6, 14.081], [0.116, 1.049, 19.616], [6.809, 3.745, 22.114], [8.009, 7.117, 19.434], [5.337, 7.245, 23.499], [9.756, 8.993, 13.677], [5.337, 3.746, 23.507], [7.925, 1.997, 22.398], [6.132, 7.124, 18.793], [7.622, 5.283, 20.283], [1.56, 3.748, 22.115], [1.72, 7.736, 14.131], [7.69, 8.991, 20.308], [9.337, 7.246, 21.91], [6.81, 0.246, 22.111], [0.748, 4.38, 19.611], [2.028, 10.474, 18.069], [5.033, 3.335, 16.802], [0.085, 3.748, 23.504], [4.162, 7.408, 19.624], [2.674, 5.499, 22.399], [1.229, 5.5, 23.923], [9.341, 0.251, 21.914], [9.669, 2.443, 13.35], [4.088, 7.245, 21.915], [6.482, 1.994, 23.925], [3.697, 0.393, 19.478], [1.965, 3.538, 17.521], [7.948, 2.147, 20.323], [6.965, 0.253, 19.655], [2.71, 2.096, 20.244], [0.836, 6.391, 16.712], [3.952, 1.737, 17.602], [7.651, 7.971, 15.943], [0.085, 7.247, 23.496], [8.252, 0.434, 18.123], [1.556, 7.248, 22.104], [4.04, 8.995, 23.871], [7.924, 8.996, 22.391], [9.5, 7.449, 16.483], [3.084, 9.024, 20.213], [6.808, 7.247, 22.104], [1.231, 8.994, 23.921], [6.337, 3.55, 19.816], [9.289, 8.998, 23.866], [4.038, 5.5, 23.876], [8.919, 6.026, 17.884], [3.635, 7.416, 17.756], [4.718, 5.047, 13.778], [9.287, 3.338, 18.439], [3.961, 2.956, 14.832], [5.323, 9.845, 18.972], [10.228, 0.542, 14.506], [1.732, 5.529, 11.342], [7.899, 7.543, 13.69], [2.803, 0.125, 15.378], [0.169, 9.139, 16.316], [9.456, 8.375, 18.463], [8.406, 2.287, 16.768], [5.522, 0.332, 14.881], [2.208, 8.218, 16.288], [1.287, 10.069, 12.85], [2.7, 1.873, 12.674], [5.629, 7.189, 16.43], [6.527, 2.718, 15.429], [10.49, 4.453, 14.176], [1.381, 2.374, 14.875]]}, "structure_after_r2SCAN": {"cell_angstrom": [10.5, 10.5, 29.0], "elements": "O O Si O O O O Si Si O O Si O O O Si O O Si Si Si O O Si O O O Si O O Si Si O O O O O Si Si O O O Si Si O O Si O O Si O O O O O O O O O Si O Si Si O O O O Si Si O O Si Hf O O O Hf Hf O O O Hf O Hf O Hf Hf O O Hf Hf O O O O Hf O O O O Hf Hf O Hf Hf O O O O O O O O O Hf Hf Hf Hf O O O O O Hf O O Hf O O O O Hf O O O Hf Hf O O O Hf O O O O Y O O O Y Y Y O O O Y O Y O O Y O Y O", "tags": "10001011101011000110110111110011001110110101000100010101111001010000100011221212111121222222212221121212211211221112122212211111111212221122122111111111111111111111", "positions_angstrom": [[8.171, 3.047, 11.147], [0.514, 7.755, 7.87], [7.578, 5.099, 5.908], [5.448, 2.96, 7.262], [9.974, 1.208, 11.0], [6.96, 9.418, 5.691], [9.9, 9.161, 10.098], [6.664, 2.624, 11.485], [3.436, 0.072, 9.312], [1.35, 4.02, 5.324], [9.321, 6.24, 14.492], [0.034, 3.964, 6.308], [0.159, 3.942, 11.555], [3.852, 9.885, 12.97], [3.249, 5.728, 5.554], [6.077, 6.374, 8.162], [7.47, 6.648, 5.334], [9.842, 6.443, 9.619], [9.663, 2.67, 11.702], [3.808, 7.034, 6.318], [5.016, 4.983, 10.567], [5.847, 4.044, 11.688], [5.039, 7.69, 5.489], [2.551, 2.777, 13.932], [0.481, 7.481, 11.727], [5.991, 1.813, 10.257], [4.919, 9.96, 9.694], [4.097, 9.9, 14.599], [6.71, 7.757, 7.595], [0.316, 5.029, 7.5], [6.292, 0.348, 9.6], [2.639, 0.202, 12.288], [4.504, 6.445, 7.692], [2.979, 3.756, 7.395], [9.724, 3.74, 15.964], [2.643, 0.169, 10.699], [8.295, 7.467, 11.514], [4.164, 3.02, 8.219], [9.616, 7.654, 10.692], [8.032, 0.72, 14.811], [4.05, 3.232, 5.071], [1.886, 5.961, 9.352], [5.555, 2.891, 5.656], [9.269, 0.143, 9.976], [9.461, 0.794, 8.502], [3.743, 1.508, 8.628], [9.966, 0.881, 6.972], [7.678, 10.415, 10.326], [0.534, 10.145, 6.66], [2.902, 4.169, 5.804], [2.411, 9.718, 8.399], [5.984, 6.006, 9.747], [6.595, 4.036, 5.144], [3.94, 5.625, 11.572], [0.008, 2.388, 6.696], [6.483, 1.766, 12.834], [4.232, 8.458, 15.281], [-0.082, 1.04, 16.589], [2.26, 4.326, 13.449], [0.559, 6.25, 8.51], [9.084, 4.483, 5.742], [6.597, 1.328, 14.397], [1.488, 8.949, 7.314], [4.367, 3.923, 9.542], [8.576, 0.774, 6.162], [6.12, 1.372, 5.481], [6.996, 5.216, 7.443], [7.029, 0.372, 6.417], [0.656, 8.428, 13.107], [2.605, 8.134, 6.428], [6.599, 0.377, 8.041], [6.583, 7.89, 5.971], [2.027, 1.404, 16.68], [4.824, 5.039, 16.007], [6.371, 5.326, 23.821], [1.452, 0.078, 22.015], [2.666, 3.731, 19.322], [2.563, 8.825, 22.297], [5.37, 1.542, 19.93], [9.229, 3.576, 21.817], [4.589, 4.038, 18.706], [-0.001, 4.614, 17.59], [6.635, 2.959, 17.853], [9.899, 2.654, 20.021], [3.929, 1.828, 23.786], [10.164, 10.097, 18.076], [-0.023, 0.074, 23.403], [3.982, 0.079, 21.821], [9.178, 1.828, 23.777], [2.566, 1.828, 22.306], [7.813, 5.325, 22.294], [9.176, 5.33, 23.773], [6.372, 8.821, 23.822], [2.945, 5.584, 20.101], [1.12, 1.826, 23.83], [5.228, 0.072, 23.406], [3.98, 3.575, 21.822], [5.964, 6.496, 14.053], [0.037, 0.931, 19.492], [6.698, 3.573, 22.015], [7.921, 6.962, 19.367], [5.226, 7.073, 23.4], [9.699, 8.93, 13.595], [5.227, 3.574, 23.407], [7.815, 1.825, 22.299], [6.04, 6.974, 18.724], [7.516, 5.116, 20.184], [1.449, 3.576, 22.016], [1.652, 7.622, 14.039], [7.582, 8.834, 20.205], [9.227, 7.074, 21.81], [6.699, 0.074, 22.012], [0.664, 4.226, 19.527], [1.948, 10.298, 17.962], [4.95, 3.209, 16.762], [-0.026, 3.576, 23.405], [4.054, 7.234, 19.537], [2.563, 5.327, 22.3], [1.119, 5.328, 23.824], [9.231, 0.079, 21.815], [9.606, 2.433, 13.3], [3.977, 7.073, 21.816], [6.372, 1.822, 23.826], [3.624, 0.235, 19.398], [1.882, 3.401, 17.436], [7.855, 1.982, 20.222], [6.873, 0.09, 19.545], [2.606, 1.922, 20.154], [0.748, 6.238, 16.584], [3.852, 1.613, 17.552], [7.581, 7.886, 15.885], [-0.026, 7.075, 23.397], [8.174, 0.279, 18.027], [1.446, 7.076, 22.005], [3.929, 8.824, 23.772], [7.813, 8.824, 22.292], [9.416, 7.328, 16.42], [3.004, 8.856, 20.114], [6.697, 7.075, 22.004], [1.121, 8.822, 23.822], [6.234, 3.373, 19.756], [9.178, 8.826, 23.767], [3.927, 5.328, 23.777], [8.842, 5.895, 17.811], [3.537, 7.257, 17.671], [4.718, 4.918, 13.776], [9.189, 3.231, 18.364], [3.883, 2.841, 14.832], [5.24, 9.705, 18.824], [10.151, 0.488, 14.413], [1.732, 5.503, 11.371], [7.804, 7.503, 13.633], [2.752, 0.022, 15.293], [0.092, 9.0, 16.231], [9.391, 8.233, 18.392], [8.326, 2.156, 16.71], [5.458, 0.251, 14.783], [2.133, 8.101, 16.216], [1.247, 9.989, 12.792], [2.692, 1.781, 12.656], [5.57, 7.085, 16.395], [6.451, 2.645, 15.339], [10.439, 4.42, 14.166], [1.309, 2.259, 14.813]]}, "run_times": ["melt and quench of 2 cells with the learned potential PET-MAD, 64 runs (164 atoms): 2,638 to 8,267 s each on 4 vCPUs (AMD EPYC, Intel Xeon).", "r²SCAN relaxation, 128 runs (164 atoms): 107 to 719 s each on 16 vCPUs (AMD EPYC, Intel Xeon).", "HSE06 single point, 4 runs (164 atoms): 399 to 619 s each on 16 vCPUs (AMD EPYC, Intel Xeon)."]}